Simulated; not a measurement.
{"formula": "Si2SeS3", "space_group": "Cm", "property": "piezoelectric response", "method": {"name": "r²SCAN+rVV10, from the Berry phases and stresses of strained cells, the Born charges and the vibrations at Γ, at 0 K, with the response to a field in r²SCAN", "program": "dft", "known_error": "In our tests of r²SCAN on three crystals like wurtzite, d₃₃ was 2 to 20% from the measured one, and a soft crystal's coefficients, or those whose electrons' and atoms' parts largely cancel, can be much further off."}, "notes": ["The coefficients are the independent ones of one domain, in Voigt's notation, with x along a and y in the plane of a and b. e is for a held strain, and d for a free crystal.", "The remaining notes are on the crystal's structure and ground state.", "The gap in r²SCAN+rVV10 is typically 20 to 30% too narrow, by our tests."], "caution": "Some of these results are doubtful; see the notes after them.", "values": {"largest_longitudinal_e_C_per_m2": null, "largest_longitudinal_d_pC_per_N": null, "largest_shear_d_pC_per_N": null, "size_of_hydrostatic_d_pC_per_N": null, "largest_longitudinal_g_mV_m_per_N": null, "largest_thickness_coupling_k2_percent": null, "largest_shear_thickness_coupling_k2_percent": null, "largest_clamped_film_e31f_C_per_m2": null, "largest_harvesting_figure_GPa": null, "e_C_per_m2": null, "d_pC_per_N": null}, "structure": {"cell": {"a": 11.173, "b": 5.597, "c": 5.618, "beta": 119.97}, "sites": [["Si", "4b", 0, 0.2472, 0], ["Se", "2a", 0.3722, 0, 0.6461], ["S", "2a", 0.1181, 0, 0.9115], ["S", "2a", 0.6164, 0, 0.3186], ["S", "2a", 0.8865, 0, 0.1012]], "relaxed_in": "r²SCAN+rVV10", "starting_structure": "a calculated one from the Open Quantum Materials Database"}, "ground_state": {"method": "r²SCAN+rVV10", "program": "dft", "energy_above_hull_meV_per_atom": 13, "magnetic_order": "none"}, "notes_on_the_results": {"notes": ["The numbers that follow are only as calculated, and are too unsure to count as results. With the atoms free, the lowest eigenvalue of the elastic constants, which counts a shear's constant twice, is 0.9 GPa, which is within its error of zero, so the calculation can't tell whether the crystal is mechanically stable.", "Piezoelectric stress coefficients, with x along a and y in the plane of a and b: e₁₁ = −0.01, e₁₂ = 0.00, e₁₃ = 0.01, e₁₅ = 0.01, e₂₄ = 0.01, e₂₆ = 0.00, e₃₁ = 0.01, e₃₂ = 0.00, e₃₃ = 0.01 and e₃₅ = 0.00 C/m².", "Elastic constants, with the atoms free and no field: C₁₁ = 19.9, C₁₂ = 2.5, C₁₃ = 5.3, C₂₂ = 126, C₂₃ = 1.3, C₃₃ = 20.5, C₄₄ = 3.2, C₅₅ = 4.4, C₆₆ = 3.2, C₁₅ = −4.4, C₂₅ = 3.2, C₃₅ = 4.5 and C₄₆ = 2.7 GPa.", "The longitudinal e is largest in size along (x, y, z) = (0.48, 0.48, 0.73), at +0.02 C/m². Of that, −0.03 comes from the electrons with the atoms held, and +0.05 from the atoms' shifts.", "A plate's most nearly longitudinal thickness vibration has a coupling k² of under 0.1%, however the plate is cut. A shear thickness vibration's k² is up to 0.2%, with the normal along b. Its motion is along (x, y, z) = (0.71, 0.00, −0.71), with an e of 0.01 C/m² in size and a stiffness at zero field of 0.5 GPa. The static permittivity along that normal is 8.0.", "In a film that its substrate holds in the plane, the transverse coefficient e₃₁,f, which is the charge on its faces for a stretch in the plane, is up to 0.03 C/m² in size, with the film's normal along (x, y, z) = (0.07, 0.97, 0.24). The harvesting figure e₃₁,f²/ε is under 0.1 GPa.", "The strain coefficients d are too unsure to count one by one, since together they would change by more than a quarter with C₁₁, C₂₂, … C₆₆ each 1 GPa stiffer and the vibrations stiffer by their likely error. Most of that change comes from the elastic constants. So stiffened, the largest longitudinal d would be 1.8 pC/N, a plate's largest voltage coefficient g would be 35.1 mV m/N and the largest shear coefficient would be 4.4 pC/N. The hydrostatic coefficient, which is the polarisation that an equal pressure on all sides gives, is less sensitive, and is 0.7 pC/N in size.", "No total e here reaches 0.1 C/m², and two programs' values can differ by 0.02 C/m², so e and the figures that follow from it are rough.", "Those oversensitive figures came out as follows: the largest longitudinal d 6.9 pC/N, a plate's largest g 124.8 mV m/N and the largest shear coefficient 17.3 pC/N."]}, "run_times": {"this_property": ["r²SCAN+rVV10 finite-difference Γ-point phonons with their ground state (6 atoms, 4×4×4 k-mesh): 37 s on 16 vCPUs (AMD EPYC).", "r²SCAN DFPT permittivity and Born charges with their ground state (6 atoms, 4×4×4 k-mesh, further k-points of its own for the field's response): 12 s on 16 vCPUs (AMD EPYC).", "r²SCAN+rVV10 single point with Berry-phase polarisation, 9 runs (6 atoms, 5×5×5 k-mesh): 37 to 51 s each on 4 vCPUs (AMD EPYC), summing to 6.4 min.", "Together these used 39 vCPU-minutes."]}}